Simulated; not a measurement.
{"formula": "KAu4Sn2", "space_group": "I-4c2", "property": "electric field gradients and quadrupole couplings", "method": {"name": "r²SCAN", "program": "dft", "known_error": "These runs use's own PAW data, which differ from the ground state's."}, "notes": ["The gradients are for atoms at rest. Vzz is the tensor's principal value of largest size. A coupling is the size of eQVzz/h, for the isotope's tabulated quadrupole moment Q (Stone, IAEA, INDC(NDS)-0833, 2021).", "Spin–orbit coupling is left out, which can move the gradients at and beside Au and Sn. In our tests it moved some heavy elements' by next to nothing, and Bi's in Bi₂Se₃ by over half."], "caution": "Some of these results are doubtful; see the notes after them.", "values": {"sites": {"K": {"Vzz_1e21_V_per_m2": 3.53, "asymmetry": 0.37, "isotope": "39K", "quadrupole_coupling_size_MHz": 5.14, "highest_NQR_line_MHz": 2.63}, "Au": {"Vzz_1e21_V_per_m2": -15.5, "asymmetry": 0.8, "Vzz_axis": "at 16° to its shortest bond (to Au)", "isotope": "197Au", "quadrupole_coupling_size_MHz": 204, "highest_NQR_line_MHz": 113}, "Sn": {"Vzz_1e21_V_per_m2": -17.4, "asymmetry": 0.18}}}, "structure": {"cell": {"a": 8.979, "c": 8.21}, "sites": [["K", "4a", 0, 0, 0.25], ["Au", "16i", 0.1411, 0.3395, 0.1659], ["Sn", "8h", 0.1436, 0.6436, 0]], "relaxed_in": "r²SCAN", "starting_structure": "a measured one from the Crystallography Open Database"}, "ground_state": {"method": "r²SCAN", "program": "dft", "energy_above_hull_meV_per_atom": 23, "magnetic_order": "none"}, "notes_on_the_results": {"notes": ["By Löwdin's projections in the DFT code, Au's d orbitals hold 9.72 electrons, and dxy + dx²−y² − (dxz + dyz)/2 − dz² is +0.07, with z along the axis of Vzz. These counts move charge from anions to cations, so they compare only between sites with like neighbours, and to about 0.03 electron. A positive imbalance makes Vzz more positive, but uneven p orbitals, which aren't counted, often outweigh it.", "The gradient at Au is less sure than the known error says. Those of linear gold(I) were 11 to 38% too small, and those of square-planar gold(III) up to 1.9 mm/s off, most of all where the measured one is near zero.", "At K and Sn, a coarser mesh of k-points may change the gradient by up to a quarter, or by 0.04 × 10²¹ V/m² where it is small."]}, "run_times": {"this_property": ["r²SCAN single point with electric field gradients (14 atoms, 576 k-points): 1.7 min on 4 vCPUs (Intel Xeon).", "r²SCAN single point with electric field gradients on a coarser k-mesh as a check (14 atoms, 256 k-points): 63 s on 4 vCPUs (Intel Xeon).", "r²SCAN single point (14 atoms, 256 k-points): 71 s on 4 vCPUs (AMD EPYC).", "Together these used 16 vCPU-minutes."]}}